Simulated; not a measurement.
{"formula": "Cr3MnAl2", "space_group": "P4mm", "property": "orbital make-up of the electronic states", "method": {"name": "r²SCAN, with Löwdin's projections of the states", "program": "our DFT code", "known_error": "In our tests on 61 crystals, our DFT code and VASP agreed within 0.05 eV on a centre and 1 point on a share nine times in ten, but another choice of orbitals often changes a share by 10 to 60% of itself, and typically moves a centre by 0.1 eV, or by 0.3 for an early metal's d and 0.7 for a metal's p."}, "notes": ["Our DFT code projects the states on free atoms' orbitals, made orthogonal by Löwdin's method, and our own script averages over energy, so counts and shares are approximate.", "A shell's centre is the mean energy of the middle 80% of its filled states, over all its element's atoms, and its marks are the means around their 10% and 90% points. Its count includes its share of the bonds, so a formally empty shell has one too.", "Energies are from the Fermi level, and states are counted down to −12 eV, or −17 for Cr 3d and Al 3p. A shell may have gaps between its marks, so its centre is a mean and needn't be a level. Weight in a distant band can pull a mark far out, and the centre too.", "Densities of states are of both spins, and are converged to about 5%, except beside narrow peaks and in dips. Those at the Fermi level are averaged over about 0.1 eV, so beside a steep edge they take in its tail.", "The rest of the states lies in shells that aren't named, such as most elements' outer s, or in no orbital, as between the atoms. Most metals' empty p shells aren't projected on, so their neighbours' counts and shares take in part of that weight.", "The remaining notes are on the crystal's structure and ground state.", "r²SCAN puts the magnetic metals Cr, Fe and Co too low in energy beside many of their compounds, so one that has been made can seem unstable, most of all where that element is among its competing phases.", "r²SCAN can give a metal moments that are too large, or that the real one lacks, and can choose the wrong order.", "r²SCAN's large moments on Cr made several metals' volumes over 5% too large in our tests."], "structure": {"cell": {"a": 3.049, "c": 8.81}, "sites": [["Cr", "1a", 0, 0, 0], ["Cr", "1a", 0, 0, 0.348], ["Cr", "1b", 0.5, 0.5, 0.4979], ["Mn", "1b", 0.5, 0.5, 0.8444], ["Al", "1a", 0, 0, 0.6728], ["Al", "1b", 0.5, 0.5, 0.1743]], "relaxed_in": "r²SCAN", "starting_structure": "a calculated one from the Materials Project"}, "values": {"filled_shells": {"Cr 3d": {"electrons_per_atom": 5.1, "centre_eV": -2.67, "lower_mark_eV": -4.5, "upper_mark_eV": -1.3}, "Mn 3d": {"electrons_per_atom": 5.7, "centre_eV": -3.36, "lower_mark_eV": -4.8, "upper_mark_eV": -1.5}, "Al 3p": {"electrons_per_atom": 2.5, "centre_eV": -3.87, "lower_mark_eV": -7.2, "upper_mark_eV": -1.5}}, "states_at_the_fermi_level_per_eV_per_atom": 0.44, "mean_states_per_eV_per_atom_in_ranges_from_the_fermi_level": {"−1.5 to 0 eV": 0.35, "−0.3 to 0 eV": 0.28, "0 to 0.3 eV": 0.74, "0 to 1.5 eV": 1.11}, "shares_at_the_fermi_level_percent": {"Cr 3d": 66, "Mn 3d": 15, "Al 3p": 10, "the rest": 9}, "states_at_the_fermi_level_per_eV_per_atom_of_its_element": {"Cr 3d": 0.58, "Mn 3d": 0.4, "Al 3p": 0.13}}, "ground_state": {"method": "r²SCAN", "program": "our DFT code", "energy_above_hull_meV_per_atom": 49, "magnetic_order": "ferrimagnetic"}, "notes_on_the_results": {"notes": ["Within 1.5 eV of the Fermi level the density of states, per eV and atom and averaged over about 0.1 eV, is highest (1.52) at +0.75 eV. Within 1.5 eV of the Fermi level it is lowest (0.23) at −0.30 eV."]}, "run_times": {"this_property": ["Our DFT code, r²SCAN single point with density of states (6 atoms, 576 k-points, 3,528-point k-mesh for the density of states, spin-polarised): 37 s on 16 vCPUs (AMD EPYC)."]}}